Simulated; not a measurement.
{"formula": "Zr3VRu4", "space_group": "P4/mmm", "property": "magnetic moments under pressure", "method": {"name": "r²SCAN, from cells of slightly less and more volume with the shape and atoms relaxed, at 0 K", "program": "dft", "known_error": "In our tests of r²SCAN on three strongly magnetic metals, the net moment's fall with pressure was within 12% of the measured one in two of them, but three times too small in YFe₂, and in 29 crystals whose d ln m/d ln V was 1 or more, another meta-GGA found no magnetic order in half, and typically differed by a factor of two in the rest."}, "notes": ["The remaining notes are on the crystal's structure and ground state.", "r²SCAN can give a metal moments that are too large, or that the real one lacks, and can choose the wrong order."], "structure": {"cell": {"a": 3.214, "c": 12.686}, "sites": [["Zr", "1a", 0, 0, 0], ["Zr", "2g", 0, 0, 0.2602], ["V", "1b", 0, 0, 0.5], ["Ru", "2h", 0.5, 0.5, 0.1291], ["Ru", "2h", 0.5, 0.5, 0.3884]], "relaxed_in": "r²SCAN", "starting_structure": "a calculated one from the Alexandria database"}, "values": {"log_moment_slope_with_log_volume": 1.93, "hydrostatic_bulk_modulus_GPa": 200}, "ground_state": {"method": "r²SCAN", "program": "dft", "energy_above_hull_meV_per_atom": 63, "magnetic_order": "antiferromagnetic"}, "notes_on_the_results": {"notes": ["With 2% less and more volume (steps of 0.02 in ln V), and the shape and atoms relaxed, in the same magnetic order, the pressure changes by +4.16 and −3.82 GPa, which is a bulk modulus of 200 GPa. Each 1% of volume changes a by 0.34% and c by 0.32%.", "The integral of the spin density's size, which is 0.19 μB per atom, changes by −3.80% when squeezed and by +3.92% when stretched, so d ln m/d ln V is 1.93."]}, "run_times": {"this_property": ["r²SCAN relaxation in a fixed cell, 6 runs (16 atoms, 320 k-points, spin-polarised): from 45 s to 1.9 min (both of those: 3 steps) on 16 vCPUs, summing to 9.0 min."]}}